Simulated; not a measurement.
{"formula": "Sr4Ag3Ga", "space_group": "Pmm2", "property": "orbital make-up of the electronic states", "method": {"name": "r²SCAN, with Löwdin's projections of the states", "program": "our DFT code", "known_error": "In our tests on 61 crystals, our DFT code and VASP agreed within 0.05 eV on a centre and 1 point on a share nine times in ten, but another choice of orbitals often changes a share by 10 to 60% of itself, and typically moves a centre by 0.1 eV, or by 0.3 for an early metal's d and 0.7 for a metal's p."}, "notes": ["Our DFT code projects the states on free atoms' orbitals, made orthogonal by Löwdin's method, and our own script averages over energy, so counts and shares are approximate.", "A shell's centre is the mean energy of the middle 80% of its filled states, over all its element's atoms, and its marks are the means around their 10% and 90% points. Its count includes its share of the bonds, so a formally empty shell has one too.", "Energies are from the Fermi level, and states are counted down to −12 eV, or −17 for Ga 4s and Ga 4p. A shell may have gaps between its marks, so its centre is a mean and needn't be a level. Weight in a distant band can pull a mark far out, and the centre too.", "Densities of states are of both spins, and are converged to about 5%, except beside narrow peaks and in dips. Those at the Fermi level are averaged over about 0.1 eV, so beside a steep edge they take in its tail.", "The rest of the states lies in shells that aren't named, such as most elements' outer s, or in no orbital, as between the atoms. Most metals' empty p shells aren't projected on, so their neighbours' counts and shares take in part of that weight.", "The empty d shell of Sr is projected on for the shares, and not for the counts.", "The d shell of Sr is wide enough to take in part of the neighbours' states, so its weight at the Fermi level can be too high."], "values": {"filled_shells": {"Ag 4d": {"electrons_per_atom": 9.9, "centre_eV": -5.05, "lower_mark_eV": -5.6, "upper_mark_eV": -4.6}, "Ga 4s": {"electrons_per_atom": 1.7, "centre_eV": -5.87, "lower_mark_eV": -6.9, "upper_mark_eV": -2.3}, "Ga 4p": {"electrons_per_atom": 3.1, "centre_eV": -1.3, "lower_mark_eV": -3.5, "upper_mark_eV": -0.2}}, "states_at_the_fermi_level_per_eV_per_atom": 0.67, "mean_states_per_eV_per_atom_in_ranges_from_the_fermi_level": {"−1.5 to 0 eV": 0.47, "−0.3 to 0 eV": 0.55, "0 to 0.3 eV": 0.72, "0 to 1.5 eV": 0.84}, "shares_at_the_fermi_level_percent": {"Sr 4d": 50, "Ga 4p": 21, "Ag 4d": 2, "the rest": 27}, "states_at_the_fermi_level_per_eV_per_atom_of_its_element": {"Sr 4d": 0.67, "Ag 4d": 0.032, "Ga 4s": 0.024, "Ga 4p": 1.12}}, "structure": {"cell": {"a": 4.458, "b": 4.785, "c": 11.817}, "sites": [["Sr", "1a", 0, 0, 0], ["Sr", "1b", 0, 0.5, 0.2785], ["Sr", "1c", 0.5, 0, 0.4979], ["Sr", "1d", 0.5, 0.5, 0.7831], ["Ag", "1a", 0, 0, 0.7065], ["Ag", "1b", 0, 0.5, 0.5719], ["Ag", "1c", 0.5, 0, 0.1975], ["Ga", "1d", 0.5, 0.5, 0.0759]], "relaxed_in": "r²SCAN", "starting_structure": "a calculated one from the Alexandria database"}, "ground_state": {"method": "r²SCAN", "program": "our DFT code", "energy_above_hull_meV_per_atom": 30, "magnetic_order": "none"}, "notes_on_the_results": {"notes": ["Within 1.5 eV of the Fermi level the density of states, per eV and atom and averaged over about 0.1 eV, is highest (0.98) at +1.30 eV. Within 1.5 eV of the Fermi level it is lowest (0.20) at the lower end of that range."]}, "run_times": {"this_property": ["Our DFT code, r²SCAN single point with density of states, 4 runs (8 atoms, 1,260-point k-mesh for the density of states, spin-polarised): from 1.9 min (192 k-points) to 3.3 min (660 k-points) on 16 vCPUs (AMD EPYC), summing to 10 min.", "Of these, the runs added for the analysis of the shells (methods run: r²SCAN) used 83 vCPU-minutes.", "Of these, the runs added for the analysis of the Fermi level (methods run: r²SCAN) used 83 vCPU-minutes.", "A calculation may also rest on runs that weren't added for it."]}}